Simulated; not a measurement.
{"formula": "Gd(NO3)3·6H2O", "space_group": "P-1", "property": "refractive index and optical absorption", "method": {"name": "r²SCAN+rVV10 by independent particles, moved to HSE06's gap, without excitons, local fields, phonons or spin–orbit coupling", "program": "dft", "known_error": "We have no test on magnets, and in our tests on 54 other crystals with direct gaps over 1.2 eV, it missed the refractive index measured below the gap by 3% on average."}, "notes": ["The nitrate ion also absorbs light near 4.1 eV, by an excitation within the ion, which a band gap leaves out (in water at 303 nm: Holliman et al., 2017, Sci. Rep. 7, 11105).", "The onsets rest on HSE06's gap, which is too narrow in such crystals, and leave out excitons, which lower a real edge and so take back much of that error, or reverse it. In our two tests, that gap lay 0.3 and 0.4 eV above the measured edge of absorption.", "Coordinates of k are in the reciprocal axes of the conventional cell.", "The remaining notes are on the crystal's structure and ground state.", "In a crystal of molecules, the gap in r²SCAN+rVV10 was typically 35 to 45% narrower than by G₀W₀ in our tests.", "r²SCAN+rVV10 can choose the wrong magnetic order, or give one to a crystal that really has none."], "caution": "The crystal's structure or ground state is in some doubt; see the notes after the results.", "structure": {"cell": {"a": 6.544, "b": 8.873, "c": 11.466, "alpha": 70.6, "beta": 89.46, "gamma": 69.67}, "sites": [["N", "2i", 0.078, 0.16, 0.0054], ["N", "2i", 0.0802, 0.1782, 0.6794], ["N", "2i", 0.1842, 0.2642, 0.3157], ["H", "2i", 0.1851, 0.5363, 0.9949], ["H", "2i", 0.2218, 0.5219, 0.4916], ["H", "2i", 0.2256, 0.8359, 0.4383], ["H", "2i", 0.2745, 0.8294, 0.8896], ["H", "2i", 0.3089, 0.7245, 0.1601], ["H", "2i", 0.3742, 0.6823, 0.6352], ["H", "2i", 0.3901, 0.6726, 0.7765], ["H", "2i", 0.3783, 0.8845, 0.1139], ["H", "2i", 0.3871, 0.3633, 0.0254], ["H", "2i", 0.4275, 0.3505, 0.552], ["H", "2i", 0.3969, 0.903, 0.4712], ["H", "2i", 0.451, 0.8766, 0.8102], ["Gd", "2i", 0.1972, 0.4156, 0.7711], ["O", "2i", -0.0006, 0.0791, 0.0913], ["O", "2i", 0.0442, 0.0783, 0.6378], ["O", "2i", 0.047, 0.7003, 0.0778], ["O", "2i", 0.0611, 0.6732, 0.3374], ["O", "2i", 0.0812, 0.328, 0.392], ["O", "2i", 0.1116, 0.3448, 0.2012], ["O", "2i", 0.2607, 0.1385, 0.7421], ["O", "2i", 0.2779, 0.1091, 0.9965], ["O", "2i", 0.2747, 0.4561, 0.9578], ["O", "2i", 0.3076, 0.4411, 0.5703], ["O", "2i", 0.3481, 0.1319, 0.3491], ["O", "2i", 0.3799, 0.6087, 0.7222], ["O", "2i", 0.3702, 0.798, 0.4848], ["O", "2i", 0.42, 0.7798, 0.8658], ["O", "2i", 0.4268, 0.7641, 0.1677]], "relaxed_in": "r²SCAN+rVV10", "starting_structure": "a measured one from the Crystallography Open Database"}, "values": {"refractive_index_at_long_wavelengths": 1.58, "electronic_permittivity": 2.5, "refractive_index_at_589_nm": 1.6, "refractive_index_at_589_nm_by_polarisation": {"at 35° from a": 1.55, "at 7° from c": 1.57, "at 55° from a": 1.67}, "birefringence_at_long_wavelengths": 0.119, "birefringence_at_589_nm": 0.126, "abbe_number": 47, "onset_of_direct_absorption_at_1_per_μm_eV": 5.87, "onset_above_band_gap_eV": 0.47, "onset_of_direct_absorption_at_10_per_μm_eV": 6.53, "direct_absorption_at_589_nm_per_μm": 0, "efficiency_of_an_ideal_solar_cell_0.5_μm_thick_by_direct_absorption_percent": 0.0}, "ground_state": {"method": "r²SCAN+rVV10", "program": "dft", "energy_above_hull_meV_per_atom": 0, "magnetic_order": "ferromagnetic", "kind_of_order_is_decided_in_this_method": false}, "notes_on_the_results": {"notes": ["Every transition is moved up by 1.51 eV, which makes the least direct gap 5.41 eV, as in HSE06. That is also its band gap, to within 0.02 eV.", "The transition across r²SCAN+rVV10's least direct gap, at the zone-boundary point k = (0, 0.5, 0), is forbidden or nearly so: its Kane energy 2|p|²/m is under 0.01 eV. The first transition at that point whose mean Kane energy is 1 eV or more lies 1.33 eV higher.", "Direct absorption that is under 1 per μm, but can still matter in a thick piece, begins at the least direct gap of 5.41 eV.", "Some polarisation reaches 1 per μm at 5.73 eV, and at 6.13 eV all of them do, a spread of 0.40 eV. The first polarisation lies at 55° from b and the last at 38° from c, 59° apart. In between, the strongest absorption falls back to 0.39 per μm, at 5.83 eV.", "Up to 12 eV, the mean ε₂, smoothed by 0.1 eV, has a peak of 4.7 at 7.2 eV.", "In a magnet one shift for all transitions is crude, and those within an ion's own shell, which colour many such crystals, are missing. Local fields, which are strong in a molecule or a molecular ion, would lower the index most along its bonds, and can halve the birefringence. r²SCAN+rVV10 misplaces the f levels of Gd, so the transitions from or to them are unreliable.", "The remaining notes are on the crystal's structure and ground state.", "Its volume ends 5% smaller than in the measured structure from which it began. The calculation leaves out thermal and zero-point expansion.", "The magnetic order is undecided, since the lowest states are too close to rank with confidence."]}, "run_times": {"this_property": ["HSE06 single point with band energies (62 atoms, 12 k-points, bands at 6 k-points, spin-polarised): 84 s on 16 vCPUs (Intel Xeon).", "r²SCAN+rVV10 single point with independent-particle optics (62 atoms, 72 k-points, 311 bands, k·p interpolation between the k-points, spin-polarised): 4.8 min on 16 vCPUs (Intel Xeon).", "r²SCAN+rVV10 single point with independent-particle optics (62 atoms, 72 k-points, 1 k-point for the optics, 116 empty bands, spin-polarised): 5.1 min on 16 vCPUs (Intel Xeon).", "Together these used 3.0 vCPU-hours."]}}